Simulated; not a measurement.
{"series": "Exchange of hydroxide, oxide or water for H₄SiO₄, to give Mo(VI) with n × silicate, at a net charge of −2", "what_changes": "the number of ligands, n", "about": "These values are gathered from the members' own records, and the series may have further members that aren't given here. A pair of members is compared in the methods that have both. The methods disagree on it if two put it in opposite orders, each by more than any stated margin, and it's otherwise too close to tell if one is within that margin. Signs are counted likewise. A percentage is null where the mean size is within the margin. Agreement between methods doesn't show that they're right.", "quantities": [{"quantity": "log₁₀ K of exchange, with 12 outer waters", "methods_and_checks": ["Single points in def2-TZVPD and SMD water, with any CCSD(T) in a local approximation (DLPNO) and near its basis limit, on B3LYP-D4's structures and vibrations of the lowest forms that a learned potential proposed, at 25 °C. Any CCSD(T) has ωB97M-V's outer waters. All methods share their arrangements, which scatter by about 6 kJ/mol a solute, so small differences between members may be chance. We found too few measured constants of this sort to check it. As a rough guide, this is the check of our binding constants. Against 553 binding constants that were measured, or follow from measured constants, ωB97M-V's values with 12 outer waters were 2.5 powers of ten off on average (50% of their mean size), with a mean error of +1.8.", {"for": ["n = 1"], "about": "The local approximation can err more for a metal's oxo ions than for other species. On seven such reactions it was within 0.04 eV of canonical CCSD(T) for four, and off by 1.0, 2.2 and 2.3 powers of ten for the rest, the last being for HMnO₄'s pKa with no outer waters, which it puts at −2.0 against the canonical −4.3 (about 50% off)."}], "members": [{"member": "n = 1", "note": "[MoO₄]²⁻ + H₄SiO₄ ⇌ [MoO₃(H₂SiO₄)]²⁻ + H₂O.", "ωB97M-V": -4.0, "PBE0-D3(BJ)": -5.0, "r²SCAN-D4": -5.7, "CCSD(T)": -3.6}, {"member": "n = 2", "note": "[MoO₃(H₂SiO₄)]²⁻ + H₄SiO₄ + H₂O ⇌ [MoO₃(H₃SiO₄)₂(H₂O)]²⁻.", "ωB97M-V": -1.2, "PBE0-D3(BJ)": -3.5, "r²SCAN-D4": -1.2}], "agreement": {"margin": 0.5, "all methods": {"on_each_member's_sign": {"agree": 2, "disagree": 0}, "on_each_pair's_order": {"agree": 1, "disagree": 0}}, "PBE0-D3(BJ) against ωB97M-V": {"on_each_member's_sign": {"agree": 2, "disagree": 0}, "on_each_pair's_order": {"agree": 1, "disagree": 0}, "mean_difference": -1.65, "mean_absolute_difference_as_percent_of_the_mean_size": 63.5, "mean_absolute_difference_in_changes_between_members_as_percent_of_their_mean_size": 46.4}, "r²SCAN-D4 against ωB97M-V": {"on_each_member's_sign": {"agree": 2, "disagree": 0}, "on_each_pair's_order": {"agree": 1, "disagree": 0}, "mean_difference": -0.85, "mean_absolute_difference_as_percent_of_the_mean_size": 32.7, "mean_absolute_difference_in_changes_between_members_as_percent_of_their_mean_size": 60.7}}}, {"quantity": "log₁₀ K of exchange, with no outer waters", "methods_and_checks": ["Single points in def2-TZVPD and SMD water, with any CCSD(T) in a local approximation (DLPNO) and near its basis limit, on B3LYP-D4's structures and vibrations of the lowest forms that a learned potential proposed, at 25 °C. Each species' form was chosen by ωB97M-V, allowing for outer waters, and so needn't be its lowest without them, or in another method. We found too few measured constants of this sort to check it. As a rough guide, this is the check of our binding constants. Against 553 binding constants that were measured, or follow from measured constants, ωB97M-V's values with no outer waters were 9.3 powers of ten off on average (185% of their mean size), with a mean error of +9.3.", {"for": ["n = 1"], "about": "The local approximation can err more for a metal's oxo ions than for other species. On seven such reactions it was within 0.04 eV of canonical CCSD(T) for four, and off by 1.0, 2.2 and 2.3 powers of ten for the rest, the last being for HMnO₄'s pKa with no outer waters, which it puts at −2.0 against the canonical −4.3 (about 50% off)."}], "members": [{"member": "n = 1", "note": "[MoO₄]²⁻ + H₄SiO₄ ⇌ [MoO₃(H₂SiO₄)]²⁻ + H₂O.", "ωB97M-V": -3.0, "PBE0-D3(BJ)": -3.5, "r²SCAN-D4": -3.8, "LC-ωPBE-D3(BJ)": -2.8, "CCSD(T)": -2.6}, {"member": "n = 2", "note": "[MoO₃(H₂SiO₄)]²⁻ + H₄SiO₄ + H₂O ⇌ [MoO₃(H₃SiO₄)₂(H₂O)]²⁻.", "ωB97M-V": -2.4, "PBE0-D3(BJ)": -3.0, "r²SCAN-D4": -0.2, "LC-ωPBE-D3(BJ)": -2.9}], "agreement": {"margin": 0.5, "all methods": {"on_each_member's_sign": {"agree": 1, "disagree": 0, "too_close_to_tell": 1}, "on_each_pair's_order": {"agree": 0, "disagree": 0, "too_close_to_tell": 1}}, "PBE0-D3(BJ) against ωB97M-V": {"on_each_member's_sign": {"agree": 2, "disagree": 0}, "on_each_pair's_order": {"agree": 0, "disagree": 0, "too_close_to_tell": 1}, "mean_difference": -0.55, "mean_absolute_difference_as_percent_of_the_mean_size": 20.4, "mean_absolute_difference_in_changes_between_members_as_percent_of_their_mean_size": 16.7}, "r²SCAN-D4 against ωB97M-V": {"on_each_member's_sign": {"agree": 1, "disagree": 0, "too_close_to_tell": 1}, "on_each_pair's_order": {"agree": 1, "disagree": 0}, "mean_difference": 0.7, "mean_absolute_difference_as_percent_of_the_mean_size": 55.6, "mean_absolute_difference_in_changes_between_members_as_percent_of_their_mean_size": 500.0}, "LC-ωPBE-D3(BJ) against ωB97M-V": {"on_each_member's_sign": {"agree": 2, "disagree": 0}, "on_each_pair's_order": {"agree": 0, "disagree": 0, "too_close_to_tell": 1}, "mean_difference": -0.15, "mean_absolute_difference_as_percent_of_the_mean_size": 13.0, "mean_absolute_difference_in_changes_between_members_as_percent_of_their_mean_size": 116.7}}}, {"quantity": "the product's shortest bond from the centre to that ligand, in Å", "methods_and_checks": ["B3LYP-D4 in C-PCM water, with no outer waters. Each species' form was chosen by ωB97M-V, allowing for outer waters, and so needn't be its lowest without them, or in another method."], "members": [{"member": "n = 1", "note": "In [MoO₃(H₂SiO₄)]²⁻.", "B3LYP-D4": 1.882}, {"member": "n = 2", "note": "In [MoO₃(H₃SiO₄)₂(H₂O)]²⁻.", "B3LYP-D4": 2.096}]}]}